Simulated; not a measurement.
{"formula": "La2Ni2ZnGa3", "space_group": "Cmmm", "property": "electric field gradients and quadrupole couplings", "method": {"name": "r²SCAN", "program": "our DFT code", "known_error": "In our tests on 74 crystals, 83 quadrupole couplings of various elements lay typically 10% from the measured ones, and within 25% four times in five, though small ones can be far off."}, "notes": ["The gradients are for atoms at rest. Vzz is the tensor's principal value of largest size. A coupling is the size of eQVzz/h, for the isotope's tabulated quadrupole moment Q (Stone, IAEA, INDC(NDS)-0833, 2021). A site's number counts its element's sites in the structure's order.", "The gradient at Ni is less sure than the known error says. In our repeats of gradients over 0.3 × 10²¹ V/m² that passed our other checks, our DFT code's and VASP's sizes differed by over a quarter at 17 of 48 sites of Ni and 12 of 44 of Ir, against 4% of all others."], "caution": "Some of these results are doubtful; see the notes after them.", "structure": {"cell": {"a": 4.269, "b": 17.435, "c": 4.235}, "sites": [["La", "4i", 0, 0.3584, 0], ["Ni", "4j", 0, 0.0702, 0.5], ["Zn", "2c", 0.5, 0, 0.5], ["Ga", "2a", 0, 0, 0], ["Ga", "4j", 0, 0.2091, 0.5]], "relaxed_in": "r²SCAN", "starting_structure": "a calculated one, made by putting other elements into a structure from the Materials Project or the Crystallography Open Database and relaxing it with the learned potential PET-OMat"}, "values": {"sites": {"La": {"Vzz_1e21_V_per_m2": 4.82, "asymmetry": 0.69, "isotope": "139La", "quadrupole_coupling_size_MHz": 24.0, "highest_NQR_line_MHz": 4.89}, "Ni": {"Vzz_1e21_V_per_m2": -3.55, "asymmetry": 0.23, "isotope": "61Ni", "quadrupole_coupling_size_MHz": 13.9, "highest_NQR_line_MHz": 7.02}, "Zn": {"Vzz_1e21_V_per_m2": -8.31, "asymmetry": 0.31, "isotope": "67Zn", "quadrupole_coupling_size_MHz": 24.5, "highest_NQR_line_MHz": 7.22}, "Ga1": {"Vzz_1e21_V_per_m2": 10.1, "asymmetry": 0.66, "Vzz_axis": "along a", "isotope": "69Ga", "quadrupole_coupling_size_MHz": 41.8, "highest_NQR_line_MHz": 22.4}, "Ga2": {"Vzz_1e21_V_per_m2": -4.69, "asymmetry": 0.73, "Vzz_axis": "along b (towards a neighbouring Ni)", "isotope": "69Ga", "quadrupole_coupling_size_MHz": 19.4, "highest_NQR_line_MHz": 10.5}}}, "ground_state": {"method": "r²SCAN", "program": "our DFT code", "energy_above_hull_meV_per_atom": 7, "magnetic_order": "none"}, "notes_on_the_results": {"notes": ["By Löwdin's projections, Ga1's p orbital along the axis of Vzz holds 0.84 electrons, and the two across it 0.93 each on average; Ga2's p orbital along the axis of Vzz holds 0.86 electrons, and the two across it 0.76 each on average. These counts move charge from anions to cations, so they compare only between sites with like neighbours, and to about 0.03 electron. In our tests an imbalance of under 0.2 electron followed the gradient poorly.", "At La, Ni and Zn, a coarser mesh of k-points may change the gradient by up to a quarter, or by 0.04 × 10²¹ V/m² where it is small."]}, "run_times": {"this_property": ["Our DFT code, r²SCAN single point with electric field gradients, 2 runs (8 atoms): 19 s (1,200 k-points) and 32 s (2,560 k-points) on 16 vCPUs (AMD EPYC).", "Our DFT code, r²SCAN single point (8 atoms, 512 k-points): 38 s on 4 vCPUs (AMD EPYC).", "Together these used 16 vCPU-minutes."]}}